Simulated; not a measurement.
{"material": "amorphous Ge₃₈As₂₉Se₃₃", "nominal_atomic_percent": {"As": 29.0, "Ge": 38.0, "Se": 33.0}, "how_its_cells_were_made": "A learned potential (a NEP) cooled 6 melts of about 100 atoms (starting temperature 1200 K) at 0.7 K/ps, under 0.3 GPa, and another, PET-MAD, annealed them. VASP, in r²SCAN+rVV10 without spin, then relaxed each glass's atoms and volume at 0 K. The melts were cooled under a load, which was chosen to bring six trial glasses near their measured densities. So fast a quench leaves more disorder than a real glass has, and the composition may really crystallise or unmix.", "cell": "Number 1 of 6. One cell's values scatter about the glass's.", "atoms_in_the_cell": {"As": 28, "Ge": 37, "Se": 32}, "structure": {"method": "A learned potential's quench, last relaxed in r²SCAN+rVV10 by our DFT code.", "cubic_cell_side_angstrom": 13.651, "positions_angstrom": {"As": [[0.88, 9.36, 12.72], [13.04, 4.61, 6.89], [10.72, 3.03, 2.62], [11.71, 2.01, 4.64], [11.78, 5.26, 3.47], [7.92, 9.32, 12.35], [1.72, 11.09, 7.67], [6.97, 2.71, 1.44], [4.85, 3.56, 2.43], [3.57, 10.16, 1.26], [9.13, 6.32, 1.27], [0.86, 5.34, 11.84], [2.01, 6.34, 2.11], [3.92, 7.77, 11.79], [5.56, 5.96, 2.55], [0.67, 3.18, 8.55], [5.17, 11.61, 0.04], [13.49, 3.78, 4.59], [7.92, 5.94, 3.45], [12.5, 5.9, 13.13], [5.53, 7.48, 6.48], [1.2, 8.57, 2.67], [10.9, 3.25, 6.66], [3.44, 7.09, 7.77], [1.92, 8.61, 10.6], [12.2, 11.77, 10.42], [4.81, 10.21, 3.36], [4.21, 6.63, 4.57]], "Ge": [[10.35, 12.33, 6.88], [2.2, 8.89, 6.59], [11.14, 3.56, 12.19], [5.78, 4.06, 12.04], [8.83, 6.4, 8.24], [2.29, 5.53, 5.95], [0.32, 11.7, 12.2], [5.52, 9.81, 11.96], [1.66, 0.82, 9.94], [2.99, 10.73, 9.76], [6.73, 0.19, 1.94], [10.85, 0.36, 10.17], [9.93, 8.52, 1.99], [2.67, 6.12, 13.38], [7.34, 2.29, 11.4], [13.47, 5.35, 1.68], [5.35, 6.74, 9.9], [9.37, 8.87, 5.83], [2.0, 11.99, 1.98], [12.05, 1.98, 8.48], [8.86, 13.13, 12.0], [0.04, 12.72, 8.78], [4.32, 12.42, 4.32], [9.39, 5.05, 10.31], [13.15, 7.49, 4.28], [5.75, 3.3, 8.08], [9.94, 9.82, 9.76], [6.99, 7.5, 0.32], [12.3, 8.31, 12.47], [8.42, 3.51, 3.26], [7.45, 10.76, 0.63], [7.67, 0.24, 4.33], [0.88, 3.07, 12.88], [3.03, 8.81, 4.27], [2.28, 12.45, 5.63], [2.36, 2.1, 7.16], [4.06, 4.04, 0.11]], "Se": [[7.06, 6.06, 11.84], [8.82, 12.72, 0.94], [2.53, 12.46, 11.39], [11.01, 10.07, 7.38], [9.19, 1.91, 12.85], [5.97, 13.06, 5.84], [10.29, 6.65, 6.4], [0.61, 3.1, 1.57], [7.84, 9.56, 2.67], [0.79, 11.44, 4.02], [6.49, 0.12, 11.33], [12.81, 1.65, 12.11], [11.25, 9.15, 3.93], [9.03, 13.23, 8.55], [6.8, 5.44, 7.01], [3.87, 3.63, 6.15], [12.54, 13.29, 6.74], [11.67, 4.18, 9.8], [3.04, 2.09, 12.73], [3.69, 0.7, 8.52], [0.2, 12.86, 0.65], [11.5, 7.89, 10.28], [5.32, 10.54, 9.66], [10.99, 9.78, 0.22], [9.64, 12.49, 4.62], [4.37, 4.36, 10.04], [0.02, 8.06, 6.59], [3.49, 0.16, 2.53], [8.23, 3.02, 9.33], [7.82, 2.43, 5.32], [7.97, 8.53, 8.81], [1.45, 0.99, 5.31]]}}, "density": {"method": "The volume that VASP's r²SCAN+rVV10 gave after the learned potential's quench.", "known_error": "It was about 4% under the measured density in 32 chalcogenide glasses and films.", "g_per_cm3": 4.77}, "thermal_conductivity": {"method": "Calculated by the harmonic theory of Allen and Feldman, in r²SCAN+rVV10 without spin, by our plane-wave PAW DFT code. That relaxed the cell's atoms again at its volume, to 0.003 eV/Å, and found its force constants by perturbation theory, at 300 eV and Γ. They were interpolated to 4×4×4 wavevectors, with the long-ranged forces of the Born charges. A mode's diffusivity sums its couplings to the others by the heat flux, and we gave that sum's delta function a Gaussian's standard deviation of 0.48 meV, which is four spacings of the lower half of the modes. The modes have Bose–Einstein statistics, and the structure is frozen at every temperature. Anharmonicity, the long free paths of sound waves, any electrons' heat and a film's interfaces are left out.", "known_error": "It usually reads low, and it failed its check on changes. For about 35 chalcogenide glasses and films at room temperature, it gave a median of about 0.75 of the measured value, and 0.6 to 1.15 for eight in ten. Most bulk selenides read about 0.7, as did Ge₂Sb₂Te₅, the best-measured film, while one laboratory's films and two Te-rich glasses mostly read high. It followed the changes among bulk Ge–Ga–Se glasses, but among like tellurides it did worse than assuming none. Other temperatures are unchecked, and many such glasses soften or crystallise below 600 K.", "at_300_k_w_per_m_k": 0.199, "along_x_y_and_z_at_300_k_w_per_m_k": [0.209, 0.197, 0.19], "by_temperature_w_per_m_k": {"100 K": 0.175, "150 K": 0.188, "200 K": 0.194, "250 K": 0.197, "300 K": 0.199, "400 K": 0.2, "500 K": 0.201, "600 K": 0.202}}, "dielectric_response": {"method": "Perturbation theory in r²SCAN+rVV10 by our DFT code, on one shifted k-point, with the ions' part from the harmonic modes at Γ. One soft mode can dominate that part in a cell.", "known_error": "These weren't checked against measurements, and defect levels in a quenched cell's gap can inflate them. In 99 chalcogenide cells the electronic constant was a median 6% above that of a method in VASP, and the static one 9%. In this cell, the program warned that the k-points may be too few for this response.", "electronic_dielectric_constant": 13.1, "static_dielectric_constant": 19.3, "mean_born_charges_e": {"As": -0.44, "Ge": 2.07, "Se": -2.01}}, "run_times": ["r²SCAN+rVV10 relaxation, perturbation theory with a field and Allen–Feldman sums in our DFT code (97 atoms): 925 s on 16 vCPUs (AMD EPYC)."]}